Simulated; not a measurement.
{"formula": "BeAl2O4", "space_group": "Pnma", "property": "the thermal expansion, the Grüneisen parameter, and the volume and bulk modulus when warm", "method": {"name": "quasi-harmonic phonons, starting from the crystal as relaxed in r²SCAN", "program": "The DFT code; the learned potential PET-OMAD; the learned potential PET-MAD; the learned potential PET-OMat", "settings": {"functional": "PBEsol", "axes": false}, "run_in": "PBEsol", "by_quantity": ["bulk modulus: PBEsol, Reuss's bound at 300 K, on the crystal relaxed again in that", "Grüneisen parameter: PBEsol, quasi-harmonic to first order, at 300 K, on the crystal relaxed again in that", "heat capacity: PBEsol, quasi-harmonic to first order, at constant pressure, with the electrons' part, if any, at 300 K, on the crystal relaxed again in that", "linear thermal expansion: PBEsol, quasi-harmonic to first order, at 300 K, on the crystal relaxed again in that; a mean over directions", "mean linear thermal expansion: PBEsol, quasi-harmonic to first order, on the crystal relaxed again in that; a mean over directions"], "in_general": "Phonons at a few wavevectors are calculated with the crystal pulled and pushed, after relaxing it in the chosen functional. Grüneisen's relation gives the expansion, at the volume of 0 K. Further anharmonicity and magnetic disorder are left out. For 50 simple crystals at 300 K, PBEsol and r²SCAN were typically 5–10% off measurement, and one time in ten a quarter off (Adachi, 2009; Corruccini and Gniewek, 1961; others). The DFT code gives the forces and stresses. Our own scripts take the compliance and the phonons by finite differences, and sum over the modes. Learned potentials, on structures that they relaxed, usually guide the choice of wavevectors and swelling.", "caveats": ["Learned potentials only chose its wavevectors and screened its stability.", "This first-order formula was chosen here over the full quasi-harmonic one because it matched measured expansions better, and this crystal may have been among those compared."]}, "caution": "Some of these results are doubtful; see the notes after them.", "values": {"mean_linear_thermal_expansion_at_300_K_by_PBEsol_in_10⁻⁶/K": 6.0, "mean_linear_thermal_expansion_from_300_to_1000_K_by_PBEsol_in_10⁻⁶/K": 8.4, "mean_Grüneisen_parameter_at_300_K_by_PBEsol": 1.26, "thermal_pressure_coefficient_at_300_K_by_PBEsol_in_MPa/K": 3.89, "Reuss_bulk_modulus_at_300_K_by_PBEsol_in_GPa": "213.9 (and 223.2 at 0 K without vibrations)", "heat_capacity_at_constant_pressure_at_300_K_by_PBEsol_in_J/(K·mol_of_atoms)": 15.4, "volume_at_300_K_with_vibrations_by_PBEsol_in_Å³_per_atom": "8.29 (and 8.18 without them)", "mean_linear_thermal_expansion_at_300_K_in_the_full_quasi-harmonic_approximation_by_PBEsol_in_10⁻⁶/K": 6.1, "share_of_the_positive_part_of_the_expansion_at_300_K_that_modes_with_a_negative_Grüneisen_parameter_cancel_by_PBEsol_in_%": 0}, "structure": {"cell": {"a": 9.403, "b": 5.473, "c": 4.422}, "sites": [["Be", "4c", 0.0925, 0.25, 0.4328], ["Al", "4a", 0, 0, 0], ["Al", "4c", 0.2726, 0.25, 0.9949], ["O", "4c", 0.0903, 0.25, 0.7868], ["O", "4c", 0.4333, 0.25, 0.241], ["O", "8d", 0.1632, 0.0157, 0.2568]], "relaxed_in": "r²SCAN", "starting_structure": "a measured one from the Crystallography Open Database"}, "notes_on_the_results": {"notes": ["Thermal expansion, quasi-harmonic to first order, in the DFT code with PBEsol, after relaxing the crystal again in that method, to 8.18 Å³ per atom. The phonons are frozen waves at one special wavevector, in a supercell of 56 atoms, with the crystal pulled and pushed by up to 0.8%. The wavevectors were chosen by the learned potentials PET-OMAD and PET-MAD, which give 6.0 and 6.3 × 10⁻⁶/K for the mean coefficient, on structures that the potentials relaxed and DFT didn't. In our tests on smaller cells such a set typically missed a denser one's mean coefficient by 1%, and one time in ten by 4%.", "At 300 K the mean linear coefficient is 6.0 × 10⁻⁶/K. The mean coefficient is 0.9 at 100 K, 3.9 at 200 K, 7.3 at 400 K, 8.0 at 500 K, 8.8 at 700 K, 9.2 at 1000 K and 9.4 at 1300 K, and averages 8.4 from 300 to 1000 K. The modes and the stiffness are kept as at 0 K, so a real crystal's coefficient usually rises further when hot.", "At 300 K the coefficient is the mean Grüneisen parameter, 1.26, times the heat capacity, 3.08 J/(K cm³), over three times the bulk modulus, 215.6 GPa by Reuss's bound, all at the volume that zero-point motion gives at 0 K. The first two multiply to the thermal pressure coefficient, by which the pressure rises at fixed volume: 3.89 MPa/K. The full quasi-harmonic approximation, which lets the crystal soften as it swells and here, as a simplification, takes each frequency as a straight line in the strain, gives 6.1 × 10⁻⁶/K, and in insulators tends to overshoot.", "The lowest third of the modes, at 315 cm⁻¹ on average and with 51% of their kinetic energy on Al, have a Grüneisen parameter of 1.29, and add 2.8 × 10⁻⁶/K to the mean coefficient. For the middle third (503 cm⁻¹, 71% on O) those are 1.28 and 2.1, and for the highest (741 cm⁻¹, 58% on O) 1.18 and 1.2. In our test, a finer set of wavevectors typically moved such a parameter by under 0.1, but by up to 0.4, and a frequency by up to 6%. No mode at these wavevectors has a negative Grüneisen parameter.", "Zero-point motion changes the static crystal's volume by +1.07%, and warming to 300 K by a further +0.23%, which makes 8.29 Å³ per atom. That takes the bulk modulus from the static crystal's 223.2 GPa to 213.9. The heat capacity at 300 K is 15.3 J/(K·mol of atoms) at constant volume, and 15.4 at constant pressure.", "The calculated modes' frequencies follow, in cm⁻¹ at the volume of 0 K, with each one's Grüneisen parameter under an even pressure in brackets. At q = (1/2, 1/2, 0): 4 × 201 (1.08), 4 × 210 (0.95), 4 × 319 (1.22), 4 × 336 (1.40), 4 × 353 (1.65), 4 × 373 (1.26), 4 × 411 (1.59), 4 × 440 (1.15), 4 × 465 (1.26), 4 × 483 (1.31), 4 × 501 (1.16), 4 × 527 (1.33), 4 × 544 (1.46), 4 × 559 (1.32), 4 × 607 (1.35), 4 × 641 (1.17), 4 × 671 (1.23), 4 × 711 (1.04), 4 × 759 (1.02), 4 × 877 (0.92), 4 × 922 (1.50). Here q is in the reciprocal axes of the conventional cell.", "In DFT the crystal is stable at the wavevectors that were calculated, near the volume that zero-point motion gives it, and hasn't been tested elsewhere. It is stable throughout the zone in the learned potentials PET-OMAD, PET-MAD and PET-OMat, on structures that the potentials relaxed and DFT didn't. Left out are defects, melting and other changes of phase, and any anharmonicity beyond the modes' shift with strain."], "on_the_method": {"caveats": ["The wavevectors were chosen by the learned potentials PET-OMAD and PET-MAD, which give 6.0 and 6.3 × 10⁻⁶/K for the mean coefficient, on structures that the potentials relaxed and DFT didn't. In our tests on smaller cells such a set typically missed a denser one's mean coefficient by 1%, and one time in ten by 4%.", "For the middle third (503 cm⁻¹, 71% on O) those are 1.28 and 2.1, and for the highest (741 cm⁻¹, 58% on O) 1.18 and 1.2. In our test, a finer set of wavevectors typically moved such a parameter by under 0.1, but by up to 0.4, and a frequency by up to 6%."]}}, "run_times": {"this_calculation": ["PBEsol single point, 34 runs (28 atoms): from 6 s (48 k-points) to 34 s (108 k-points) on 4 vCPUs (Intel Xeon), summing to 9.5 min.", "PBEsol single point, 22 runs (56 atoms, 24 k-points): 7 to 24 s each on 16 vCPUs, summing to 4.8 min.", "PBEsol relaxation (28 atoms, 48 k-points, 4 steps): 18 s on 4 vCPUs (Intel Xeon).", "The learned potential PET-OMAD, relaxation, and quasi-harmonic phonons in supercells (28-atom unit cell): 4.2 min on 4 vCPUs (AMD EPYC).", "The learned potential PET-MAD, relaxation, and quasi-harmonic phonons in supercells (28-atom unit cell): 5.5 min on 4 vCPUs (AMD EPYC).", "The learned potential PET-OMat, relaxation, and quasi-harmonic phonons in supercells (28-atom unit cell): 4.2 min on 4 vCPUs (AMD EPYC).", "Together these used 2.9 vCPU-hours."]}}